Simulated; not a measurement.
{"material": "amorphous Si₅₆Zr₂₄Al₂₀ oxynitride with 10% N", "nominal_atomic_percent": {"Al": 7.12, "N": 6.44, "O": 57.97, "Si": 19.93, "Zr": 8.54}, "how_its_cells_were_made": "The learned potential PET-MAD-S 1.6 cooled 6 melts of about 101 atoms (starting temperature 3600 to 4200 K) at 80 to 91 K/ps, with its pressure corrected to DFT's, to 45% of their starting temperature, and then to 300 K in a few ps. VASP, in r²SCAN+rVV10 without spin, then relaxed each glass's atoms and volume at 0 K. Springs kept the hot anions from pairing. So fast a quench leaves more disorder than a real glass has, and the composition may really crystallise or unmix.", "cell": "Number 4 of 6. One cell's values scatter about the glass's.", "atoms_in_the_cell": {"Al": 7, "N": 7, "O": 60, "Si": 21, "Zr": 9}, "structure": {"method": "A learned potential's quench, last relaxed in r²SCAN+rVV10 by our DFT code.", "cubic_cell_side_angstrom": 11.107, "positions_angstrom": {"Al": [[3.37, 10.1, 1.22], [2.42, 1.1, 10.47], [4.51, 3.43, 9.53], [0.08, 1.34, 4.6], [0.41, 0.31, 1.58], [6.79, 9.85, 1.58], [4.7, 5.3, 3.28]], "N": [[0.46, 3.07, 4.15], [3.2, 10.07, 3.12], [6.62, 2.29, 2.89], [6.37, 5.15, 4.13], [6.53, 7.79, 5.52], [10.34, 4.21, 1.65], [6.09, 6.86, 8.54]], "O": [[5.13, 9.1, 0.99], [4.29, 5.16, 9.7], [7.76, 10.15, 6.04], [9.87, 7.85, 1.72], [7.01, 2.66, 6.12], [10.21, 8.49, 10.28], [7.98, 5.5, 6.33], [8.06, 9.36, 0.4], [4.4, 1.28, 1.65], [2.8, 2.78, 9.91], [5.82, 0.68, 7.31], [7.41, 2.21, 8.71], [2.01, 0.43, 0.92], [10.5, 7.22, 8.05], [0.9, 8.7, 3.17], [6.48, 6.85, 0.1], [11.09, 6.34, 3.35], [9.15, 2.39, 3.4], [5.44, 2.49, 10.64], [9.32, 3.98, 8.81], [10.43, 10.13, 7.24], [8.72, 2.74, 11.0], [8.33, 8.76, 8.33], [4.06, 0.17, 10.56], [5.05, 3.1, 7.93], [0.43, 2.96, 10.62], [2.51, 4.52, 0.73], [1.47, 0.18, 9.36], [4.26, 3.65, 2.93], [6.85, 8.08, 2.4], [4.53, 10.18, 5.57], [10.3, 1.52, 1.28], [1.12, 1.74, 6.15], [4.87, 9.51, 8.03], [1.61, 9.11, 7.89], [7.0, 4.57, 9.93], [2.69, 8.98, 0.01], [10.37, 6.53, 5.76], [3.19, 0.2, 7.6], [3.47, 7.42, 9.27], [8.2, 10.59, 2.7], [8.59, 6.5, 9.51], [10.66, 10.11, 1.01], [4.44, 1.22, 4.17], [6.59, 0.38, 0.69], [5.92, 10.19, 3.37], [1.84, 6.96, 6.06], [8.42, 6.94, 4.11], [9.76, 9.08, 5.02], [2.33, 4.28, 5.93], [9.8, 0.68, 5.37], [1.52, 5.34, 9.74], [0.72, 0.2, 3.36], [10.96, 4.04, 6.68], [4.0, 5.93, 7.07], [4.57, 6.48, 1.81], [9.38, 4.63, 4.19], [3.62, 6.03, 4.41], [1.43, 9.96, 5.43], [1.27, 7.04, 1.15]], "Si": [[4.6, 10.82, 7.03], [5.21, 1.11, 0.25], [9.39, 10.37, 5.98], [9.6, 9.01, 0.6], [0.25, 7.51, 2.26], [7.0, 6.2, 9.82], [1.0, 3.41, 5.72], [1.72, 3.96, 10.54], [7.13, 6.27, 5.12], [4.47, 6.31, 8.54], [10.27, 3.01, 0.55], [9.41, 7.85, 9.08], [5.72, 7.55, 1.35], [4.91, 2.21, 2.94], [8.08, 3.37, 9.61], [4.53, 10.69, 4.01], [6.31, 2.22, 7.5], [9.84, 6.19, 4.3], [10.3, 3.63, 3.18], [2.95, 5.8, 5.82], [1.66, 9.96, 3.81]], "Zr": [[7.67, 8.98, 4.19], [6.62, 8.57, 7.38], [3.04, 9.44, 9.22], [0.4, 8.2, 6.38], [1.15, 0.04, 7.4], [2.7, 6.4, 0.01], [8.16, 1.3, 1.94], [9.7, 5.33, 7.42], [7.48, 3.42, 4.39]]}}, "density": {"method": "The volume that VASP's r²SCAN+rVV10 gave after the learned potential's quench.", "known_error": "It was 4% from the measured density (root mean square) in 45 oxide glasses and dense films.", "g_per_cm3": 3.22}, "thermal_conductivity": {"method": "Calculated by the harmonic theory of Allen and Feldman, in r²SCAN+rVV10 without spin, by our plane-wave PAW DFT code. That relaxed the cell's atoms again at its volume, to 0.003 eV/Å, and found its force constants by perturbation theory, at 500 eV and Γ. They were interpolated to 4×4×4 wavevectors, with the long-ranged forces of the Born charges. A mode's diffusivity sums its couplings to the others by the heat flux, and we gave that sum's delta function a Gaussian's standard deviation of 1.4 meV, which is four spacings of the lower half of the modes. The modes have Bose–Einstein statistics, and the structure is frozen at every temperature. Anharmonicity, the long free paths of sound waves, any electrons' heat and a film's interfaces are left out.", "known_error": "It usually reads low, and it failed its check on films. For about 55 bulk oxide glasses at room temperature, it gave a median 0.8 of the measured value, and 0.65 to 1.1 for eight in ten. About a quarter of those were measured as diffusivities, which we multiplied by our own heat capacities. For 19 oxide and nitride films the median was 0.8 too, but that range was 0.5 to 1.6, and it predicted the changes between one laboratory's films no better than assuming none. In–Zn and In–Ga–Zn oxides read 0.45 to 0.75, and no oxide of Hf or Zr could be checked. Other temperatures are nearly unchecked, and the cold values can be much lower still, as Si₃N₄'s was at 100 K.", "at_300_k_w_per_m_k": 0.86, "along_x_y_and_z_at_300_k_w_per_m_k": [0.863, 0.891, 0.826], "by_temperature_w_per_m_k": {"100 K": 0.418, "150 K": 0.588, "200 K": 0.708, "250 K": 0.795, "300 K": 0.86, "400 K": 0.947, "500 K": 1.0, "600 K": 1.04}}, "dielectric_response": {"method": "Perturbation theory in r²SCAN+rVV10 by our DFT code, on a shifted 2×2×2 mesh, with the ions' part from the harmonic modes at Γ. One soft mode can dominate that part in a cell.", "known_error": "These weren't themselves checked against measurements. In 356 oxide cells both constants were a median 2% above those of a method in VASP, whose static constant erred by about 25% against measured oxides. That one was 1.6 to 1.8 times too high for five of nine films with much La or Zr, and only 0.4 to 0.6 of the four highest measured constants, those of Nb₂O₅, SrTa₂O₆, LaLuO₃ and a bismuth borate.", "electronic_dielectric_constant": 3.0, "static_dielectric_constant": 8.57, "mean_born_charges_e": {"Al": 2.89, "N": -2.23, "O": -1.92, "Si": 3.32, "Zr": 4.53}}, "run_times": ["r²SCAN+rVV10 relaxation, perturbation theory with a field and Allen–Feldman sums in our DFT code (104 atoms): 430 s on 16 vCPUs (AMD EPYC)."]}